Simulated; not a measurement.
{"formula": "Hf2WMn3", "space_group": "R-3m", "property": "a calculation that gave no result", "of": {"calculation": "magnetocrystalline anisotropy", "settings": {"functional": "r2SCAN", "self-consistent": false}}, "method": {"name": "magnetocrystalline anisotropy, for the crystal as relaxed in r²SCAN", "program": "dft"}, "notes": ["The remaining notes are on the crystal's structure and ground state.", "r²SCAN can give a metal moments that are too large, or that the real one lacks, and can choose the wrong order."], "structure": {"cell": {"a": 5.169, "c": 12.072}, "sites": [["Hf", "6c", 0, 0, 0.3749], ["W", "3a", 0, 0, 0], ["Mn", "9d", 0.5, 0, 0.5]], "relaxed_in": "r²SCAN", "starting_structure": "a calculated one from the Alexandria database"}, "ground_state": {"method": "r²SCAN", "program": "dft", "energy_above_hull_meV_per_atom": 70, "magnetic_order": "ferromagnetic"}, "notes_on_the_results": {"notes": ["The anisotropy is not settled, since the spins' response to spin–orbit coupling comes out unstable. An unstable response may be the method's fault, or the calculated collinear order may be no minimum."]}, "run_times": {"this_calculation": ["r²SCAN single point with force-theorem magnetic anisotropy, stopped by an error, 3 runs (6 atoms, 432 k-points, spin-polarised): 16 to 41 s each on 16 vCPUs (AMD EPYC), summing to 78 s."]}}